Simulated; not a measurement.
{"formula": "VIr2Pd", "space_group": "Ama2", "property": "relaxed structure and formation energy", "method": {"name": "r²SCAN", "program": "dft", "known_error": "On alloys and other crystals with few anions or none in our tests, it missed measured formation enthalpies by 0.05 eV per atom and volumes by 1.5% on average. Its competing phases and elements may have used any of our builds. Put on one zero, their energies agreed within 0.13 meV per atom in nine of ten, but about one magnetic run in fifty ended in another state."}, "notes": ["A learned potential took the relaxation's first steps, and DFT finished it. No distortion of lower symmetry was looked for, except any that an order of spins or orbitals brings, so the crystal may be unstable against one.", "The values with spin–orbit coupling rest on a further run, with no atom moved. All the others leave it out.", "The hull is built from a list of measured and predicted phases of these elements, in the same method. Most of those were relaxed by a learned potential and then loosely by DFT, which in a few left the potential's cell as it was.", "In our tests the cohesive energies of 22 transition metals missed by 0.4 eV per atom on average, and a compound carries its elements' errors in proportion.", "The states at the Fermi level are averaged over about 0.1 eV.", "A label such as Ir1 counts that element's sites, in the structure's order.", "The formation energy is relative to bcc V, fcc Ir and fcc Pd (ferromagnetic in r²SCAN, unlike the real metal; the moments lower that metal by about 10 meV per Pd atom).", "Our list of phases has no other structure of this formula, so none was compared."], "structure": {"cell": {"a": 4.342, "b": 9.452, "c": 5.423}, "sites": [["V", "4b", 0.25, 0.1708, 0], ["Ir", "4b", 0.25, 0.1694, 0.4949], ["Ir", "4b", 0.25, 0.4179, 0.7469], ["Pd", "4b", 0.25, 0.4171, 0.2514]], "relaxed_in": "r²SCAN", "before_relaxation": {"source": "a calculated one from the Open Quantum Materials Database", "space_group": "Ama2", "cell": {"a": 4.365, "b": 9.507, "c": 5.458}, "sites": [["V", "4b", 0.25, 0.1704, 0], ["Ir", "4b", 0.25, 0.1698, 0.4933], ["Ir", "4b", 0.25, 0.4178, 0.7457], ["Pd", "4b", 0.25, 0.4169, 0.2504]]}}, "values": {"formation_energy_eV_per_atom": -0.378, "energy_above_hull_meV_per_atom": 84, "cohesive_energy_eV_per_atom": 6.13, "band_gap_eV": 0.0, "states_at_fermi_level_per_eV_per_atom": 0.69, "unenhanced_sommerfeld_coefficient_mJ_per_K2_per_mol_of_atoms": 1.63, "density_g_per_cm3": 16.17, "volume_Å3_per_atom": 13.91, "magnetic_order": "none", "formation_energy_with_spin_orbit_eV_per_atom": -0.378, "band_gap_with_spin_orbit_eV": 0.0, "states_at_fermi_level_with_spin_orbit_per_eV_per_atom": 0.7, "dimensions_of_bonding": 3, "is_polar": true, "nearest_neighbours_Å": {"V–Ir": 2.64, "Ir–Ir": 2.67, "Pd–Pd": 2.68}, "neighbours": {"V": "8 Ir at 2.64 to 2.74 Å and 4 Pd (2 at 2.69, 1 at 2.70 and 1 at 2.75 Å) [anticuboctahedron]", "Ir1": "4 V (2 at 2.64, 1 at 2.68 and 1 at 2.74 Å), 4 Ir (2 at 2.68, 1 at 2.72 and 1 at 2.73 Å) and 4 Pd (1 at 2.69, 2 at 2.70 and 1 at 2.76 Å) [anticuboctahedron]", "Ir2": "6 Ir at 2.67 to 2.73 Å, 4 V (2 at 2.68, 1 at 2.71 and 1 at 2.74 Å) and 2 Pd at 2.69 and 2.74 Å [anticuboctahedron]", "Pd": "2 Pd at 2.68 Å, 4 V (2 at 2.69, 1 at 2.70 and 1 at 2.75 Å) and 6 Ir at 2.69 to 2.76 Å [anticuboctahedron]"}, "shortest_distances_of_other_pairs_Å": {"V–V": 3.78}, "lowest_mixture_of_other_formulas": [{"formula": "VIr3", "space_group": "P6_3/mmc", "share_of_atoms": 0.667, "formation_energy_eV_per_atom": -0.554, "structure_is_from": "the Materials Project"}, {"formula": "VPd3", "space_group": "I4/mmm", "share_of_atoms": 0.333, "formation_energy_eV_per_atom": -0.278, "structure_is_from": "the Materials Project"}], "energy_above_that_mixture_meV_per_atom": 84}, "notes_on_the_results": {"notes": ["The VIr₃ in the mixture lies 19 meV per atom below a measured form, which is in space group Pm-3m (COD 1538096).", "No lower state came from starting with parallel or opposed spins."]}, "run_times": {"relaxation_and_ground_state": ["The learned potential PET-OMat, first guess at the structure, which DFT may not use (8 atoms): 13 s on 4 vCPUs (Intel Xeon).", "r²SCAN single point, 8 runs (8 atoms): from 11 s (300 k-points, light settings) to 33 s (300 k-points, spin-polarised, light settings) on 4 vCPUs (AMD EPYC), summing to 2.8 min.", "r²SCAN single point, 4 runs (16 atoms, spin-polarised, light settings): from 23 s (150 k-points) to 29 s (160 k-points) on 16 vCPUs (AMD EPYC), summing to 1.7 min.", "r²SCAN relaxation (8 atoms, 320 k-points, 5 steps): 10 s on 16 vCPUs (AMD EPYC).", "r²SCAN single point with band energies (8 atoms, 420 k-points, bands at 317 k-points): 20 s on 16 vCPUs (Intel Xeon).", "r²SCAN single point with density of states (8 atoms, 189 k-points, 1,512-point k-mesh for the density of states): 25 s on 4 vCPUs (AMD EPYC).", "r²SCAN+SOC single point with density of states (8 atoms, 189 k-points, 1,512-point k-mesh for the density of states): 35 s on 16 vCPUs (AMD EPYC).", "Together these used 58 vCPU-minutes."]}}